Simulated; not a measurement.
{"material": "Hf on N-terminated diamond(001)", "family": "contacts to diamond", "design": {"semiconductor": "diamond", "face": "(001)", "contact": "Hf", "termination": "N"}, "name": "Hf on N-terminated diamond(001)", "semiconductor": "diamond", "semiconductor_face": "(001)", "contact": "Hf", "contact_structure": "hcp", "contact_space_group": "P6_3/mmc", "spin": "none, so any magnetic order is left out", "terminating_element": "N", "segregated_element": null, "method": "Periodic cells of alternating semiconductor and contact, each with two interfaces and its own orientation of the contact, which takes the strain. The learned potential PET-MAD chose each cell's endings and arrangement. Our DFT code then relaxed all but the semiconductor's middle in r²SCAN (PAW, 480 eV). A barrier joins r²SCAN's Fermi level to the bulk's HSE06 band edges through the electrostatic potential in that middle, with spin–orbit coupling in the valence edge. It and the interface energy are means of the cell's two interfaces. The interface energy is against the bulk semiconductor and the strained contact, whose strain energy is the learned potential's, at the chemical potentials given, which are in the middle of any range that is left free, and against the pure element for any added atoms. That with no reservoir has each cell at the potentials that favour it least, of those that the two crystals allow. A relaxation has settled once its forces are under 0.12 eV/Å and the next step promises under 0.03 eV, or once they are under 0.35 eV/Å and two steps have gained under 0.03 eV.", "check_against_measurements": {"summary": "This method failed its comparison with measurements on such contacts. Against published hole barriers of 38 contacts on bare or terminated diamond, it was 0.62 eV off (root mean square), and 0.31 eV too high on average. The difference between two contacts or terminations was 0.66 eV off, which ties with the 0.67 eV of predicting none. Compounds and interface energies are unchecked. That comparison came before terminated faces were made to keep their order, and a rerun of most of those cases was no better. The calculated gap is 5.30 eV, against a measured 5.47 (as quoted by Baumann and Nemanich, Journal of Applied Physics 83, 2072, 1998). So these values are this method's, and aren't known to be a real contact's.", "properties": {}}, "notes": ["with one cell, the barrier is that of the arrangement found, and another search could give a different one", "every interface is clean and at 0 K; the search lets the outer 3 to 4 Å of each crystal mix, which for a reactive metal can take up most or all of the contact, as that may be only 11 Å thick", "the search is short and can miss the lowest arrangement, and the barriers have no image lowering or band bending", "the k-mesh is shifted to leave out the zone's centre, so states at a band's very edge aren't sampled; a negative barrier means that the Fermi level lies in the band, and its size is rough", "VASP supplied the band edges' small steps from the k-mesh to the true extrema, and the spin–orbit shift", "each face has one terminating atom for each of its outer atoms, and the search favoured arrangements that keep that layer on it under the contact"], "caution": "Some of these results are doubtful; see the notes after them.", "electron_barrier_eV": 4.12, "hole_barrier_eV": 1.18, "hse06_band_gap_eV": 5.3, "interface_energy_J_per_m2": 0.62, "interface_energy_with_no_reservoir_J_per_m2": 0.62, "values_are": "means over the cells", "cells_without_a_result": 0, "barrier_standard_error_eV": 0.17, "barrier_standard_error_is": "from the 0.17 eV by which such a contact's cells usually scatter", "chemical_potentials_against_the_elements_eV": {"C": 0.0, "Hf": 0.0}, "cells": [{"contact_face": "(10-10)", "contact_strains_percent": [5.0, -0.2], "area_angstrom2": 50.7, "formula": "C176Hf30N16", "electron_barrier_eV": 4.12, "hole_barrier_eV": 1.18, "interface_energy_J_per_m2": 0.62, "k_mesh": [6, 4, 1], "largest_force_eV_per_angstrom": 0.17, "relaxation_settled": false, "thickest_mixed_layer_angstrom": 0.0, "contact_atoms": 30, "contact_atoms_over_3.6_angstrom_from_the_semiconductors": 18, "structure_from_the_learned_potential": {"lattice_angstrom": [[5.035, 0.0, 0.0], [0.0, 10.071, 0.0], [-1.254, -1.512, 34.179]], "species": ["Hf", "Hf", "Hf", "Hf", "Hf", "Hf", "Hf", "Hf", "Hf", "N", "N", "N", "N", "N", "N", "N", "N", "C", "C", "C", "C", "C", "C", "C", "C", "C", "C", "C", "C", "C", "C", "C", "C", "C", "C", "C", "C", "C", "C", "C", "C", "C", "C", "C", "C", "C", "C", "C", "C", "C", "C", "C", "C", "C", "C", "C", "C", "C", "C", "C", "C", "C", "C", "C", "C", "C", "C", "C", "C", "C", "C", "C", "C", "C", "C", "C", "C", "C", "C", "C", "C", "C", "C", "C", "C", "C", "C", "C", "C", "C", "C", "C", "C", "C", "C", "C", "C", "C", "C", "C", "C", "C", "C", "C", "C", "C", "C", "C", "C", "C", "C", "C", "C", "C", "C", "C", "C", "C", "C", "C", "C", "C", "C", "C", "C", "C", "C", "C", "C", "C", "C", "C", "C", "C", "C", "C", "C", "C", "C", "C", "C", "C", "C", "C", "C", "C", "C", "C", "C", "C", "C", "C", "C", "C", "C", "C", "C", "C", "C", "C", "C", "C", "C", "C", "C", "C", "C", "C", "C", "C", "C", "C", "C", "C", "C", "C", "C", "C", "C", "C", "C", "C", "C", "C", "C", "C", "C", "C", "C", "C", "C", "C", "C", "N", "N", "N", "N", "N", "N", "N", "N", "Hf", "Hf", "Hf", "Hf", "Hf", "Hf", "Hf", "Hf", "Hf", "Hf", "Hf", "Hf", "Hf", "Hf", "Hf", "Hf", "Hf", "Hf", "Hf", "Hf", "Hf"], "cartesian_positions_angstrom": [[1.467, 2.156, -14.716], [1.705, 8.66, -14.567], [1.518, 5.24, -14.561], [3.434, 2.077, -12.573], [3.559, 5.248, -12.442], [0.888, 0.359, -12.456], [1.009, 6.961, -12.212], [3.412, 8.814, -11.766], [0.906, 3.664, -11.755], [5.022, 1.831, -11.224], [2.525, 0.645, -11.229], [2.494, 2.74, -10.59], [4.989, 5.241, -10.582], [2.494, 5.041, -10.566], [4.998, 9.83, -10.562], [2.462, 7.388, -10.533], [4.977, 7.579, -10.513], [2.496, 1.402, -9.979], [4.996, 1.094, -9.964], [0.033, 4.002, -9.774], [2.541, 8.595, -9.744], [2.557, 3.866, -9.728], [2.493, 6.23, -9.72], [4.991, 6.369, -9.712], [0.027, 8.733, -9.687], [3.752, 1.259, -9.03], [1.239, 1.254, -9.04], [3.824, 3.825, -8.896], [1.3, 8.777, -8.872], [1.265, 3.855, -8.869], [3.773, 8.752, -8.835], [1.245, 6.308, -8.809], [3.76, 6.293, -8.804], [3.789, 2.52, -8.081], [1.24, 2.526, -8.081], [1.272, 0.006, -8.063], [3.759, -0.002, -8.054], [3.786, 5.044, -7.95], [1.27, 7.552, -7.941], [1.266, 5.058, -7.94], [3.781, 7.54, -7.925], [2.516, 2.511, -7.17], [5.038, 0.015, -7.15], [5.032, 2.517, -7.168], [2.515, 0.016, -7.151], [5.044, 5.036, -7.072], [5.043, 7.544, -7.062], [2.526, 7.556, -7.062], [2.524, 5.048, -7.068], [0.004, 1.273, -6.259], [2.518, 1.261, -6.258], [2.514, 3.769, -6.241], [0.003, 8.822, -6.224], [-0.001, 3.769, -6.232], [2.525, 8.833, -6.217], [2.528, 6.301, -6.185], [0.008, 6.29, -6.183], [3.778, 1.262, -5.355], [3.784, 8.827, -5.335], [1.262, 1.268, -5.353], [1.261, 3.768, -5.347], [3.773, 3.76, -5.349], [1.261, 8.834, -5.333], [1.266, 6.292, -5.309], [3.784, 6.295, -5.309], [3.775, 2.517, -4.453], [1.257, 2.527, -4.453], [3.778, 0.004, -4.454], [1.259, 10.083, -4.453], [3.779, 5.027, -4.445], [1.265, 7.563, -4.444], [1.256, 5.026, -4.44], [3.771, 7.56, -4.444], [2.518, 7.553, -3.561], [2.518, 0.0, -3.561], [2.518, 2.518, -3.561], [2.518, 5.036, -3.561], [0.0, 7.553, -3.561], [0.0, 0.0, -3.561], [0.0, 2.518, -3.561], [5.036, 5.036, -3.561], [2.518, 8.812, -2.67], [2.518, 1.259, -2.67], [2.518, 3.777, -2.67], [2.518, 6.294, -2.67], [0.0, 8.812, -2.67], [0.0, 1.259, -2.67], [5.036, 3.777, -2.67], [5.036, 6.294, -2.67], [3.777, 6.294, -1.78], [3.777, 8.812, -1.78], [3.777, 1.259, -1.78], [3.777, 3.777, -1.78], [1.259, 6.294, -1.78], [1.259, 8.812, -1.78], [1.259, 1.259, -1.78], [1.259, 3.777, -1.78], [3.777, 7.553, -0.89], [3.777, 10.071, -0.89], [3.777, 2.518, -0.89], [3.777, 5.036, -0.89], [1.259, 7.553, -0.89], [1.259, 10.071, -0.89], [1.259, 2.518, -0.89], [1.259, 5.036, -0.89], [0.0, 5.036, 0.0], [0.0, 7.553, 0.0], [0.0, 0.0, 0.0], [0.0, 2.518, 0.0], [2.518, 5.036, 0.0], [2.518, 7.553, 0.0], [2.518, 0.0, 0.0], [2.518, 2.518, 0.0], [0.0, 6.294, 0.89], [0.0, 8.812, 0.89], [0.0, 1.259, 0.89], [5.036, 3.777, 0.89], [2.518, 6.294, 0.89], [2.518, 8.812, 0.89], [2.518, 1.259, 0.89], [2.518, 3.777, 0.89], [1.259, 3.777, 1.78], [1.259, 6.294, 1.78], [1.259, 8.812, 1.78], [1.259, 1.259, 1.78], [3.777, 3.777, 1.78], [3.777, 6.294, 1.78], [3.777, 8.812, 1.78], [3.777, 1.259, 1.78], [1.259, 5.036, 2.67], [1.259, 7.553, 2.67], [1.259, 0.0, 2.67], [1.259, 2.518, 2.67], [3.777, 5.036, 2.67], [3.777, 7.553, 2.67], [3.777, 0.0, 2.67], [3.777, 2.518, 2.67], [2.518, 2.518, 3.561], [2.518, 5.036, 3.561], [2.518, 7.553, 3.561], [2.518, 0.0, 3.561], [5.036, 2.518, 3.561], [5.036, 5.036, 3.561], [5.036, 7.553, 3.561], [0.0, 0.0, 3.561], [5.038, 1.26, 4.428], [2.514, 1.26, 4.427], [2.512, 8.796, 4.454], [-0.003, 8.798, 4.452], [5.037, 3.792, 4.454], [2.518, 3.789, 4.449], [2.521, 6.297, 4.468], [5.032, 6.294, 4.472], [1.26, 1.259, 5.307], [3.777, 1.252, 5.296], [3.772, 8.801, 5.338], [1.26, 3.796, 5.341], [1.254, 8.789, 5.347], [3.776, 3.781, 5.346], [3.775, 6.295, 5.379], [1.26, 6.288, 5.369], [3.78, 10.073, 6.183], [1.264, 2.522, 6.187], [1.258, 0.002, 6.182], [3.778, 2.505, 6.183], [3.769, 7.544, 6.268], [1.25, 7.532, 6.28], [1.255, 5.047, 6.283], [3.772, 5.035, 6.284], [5.033, 0.021, 7.048], [2.522, 2.497, 7.052], [2.521, 0.001, 7.066], [0.004, 2.51, 7.065], [5.006, 7.55, 7.18], [2.527, 7.541, 7.185], [0.011, 5.031, 7.197], [2.5, 5.029, 7.198], [5.01, 1.265, 7.928], [2.508, 1.26, 7.928], [5.029, 8.878, 7.954], [2.524, 3.696, 7.981], [2.556, 8.841, 7.994], [0.038, 3.725, 8.014], [5.011, 6.292, 8.154], [2.501, 6.292, 8.162], [1.278, 8.896, 8.807], [1.214, 1.186, 8.829], [3.748, 1.328, 8.845], [3.812, 3.691, 8.846], [3.8, 9.028, 8.864], [1.29, 3.546, 8.888], [1.221, 6.456, 9.084], [3.755, 6.145, 9.103], [1.196, 10.05, 9.634], [3.717, 0.165, 9.652], [1.221, 7.794, 9.675], [3.754, 2.518, 9.688], [1.211, 2.312, 9.705], [3.759, 4.809, 9.714], [3.793, 6.909, 10.352], [1.245, 5.717, 10.343], [2.167, 3.881, 10.874], [4.679, 8.809, 10.88], [2.27, 0.583, 11.336], [2.149, 7.193, 11.571], [4.818, 2.309, 11.561], [4.694, 5.47, 11.688], [2.966, 8.942, 13.692], [2.776, 2.323, 13.684], [2.727, 5.399, 13.833], [0.282, 7.191, 14.264], [0.351, 0.454, 14.073], [0.241, 3.854, 14.369], [2.765, 7.212, 16.354], [2.772, 0.524, 16.236], [2.757, 3.878, 16.369], [0.249, 8.9, 16.944], [0.243, 2.168, 16.93], [0.256, 5.522, 17.061], [2.798, 8.918, 19.038], [2.76, 2.184, 18.933], [2.876, 5.585, 19.23]]}, "structure_relaxed_in_r2scan": {"lattice_angstrom": [[5.035, 0.0, 0.0], [0.0, 10.071, 0.0], [-1.21, -2.094, 34.087]], "species": ["Hf", "Hf", "Hf", "Hf", "Hf", "Hf", "Hf", "Hf", "Hf", "N", "N", "N", "N", "N", "N", "N", "N", "C", "C", "C", "C", "C", "C", "C", "C", "C", "C", "C", "C", "C", "C", "C", "C", "C", "C", "C", "C", "C", "C", "C", "C", "C", "C", "C", "C", "C", "C", "C", "C", "C", "C", "C", "C", "C", "C", "C", "C", "C", "C", "C", "C", "C", "C", "C", "C", "C", "C", "C", "C", "C", "C", "C", "C", "C", "C", "C", "C", "C", "C", "C", "C", "C", "C", "C", "C", "C", "C", "C", "C", "C", "C", "C", "C", "C", "C", "C", "C", "C", "C", "C", "C", "C", "C", "C", "C", "C", "C", "C", "C", "C", "C", "C", "C", "C", "C", "C", "C", "C", "C", "C", "C", "C", "C", "C", "C", "C", "C", "C", "C", "C", "C", "C", "C", "C", "C", "C", "C", "C", "C", "C", "C", "C", "C", "C", "C", "C", "C", "C", "C", "C", "C", "C", "C", "C", "C", "C", "C", "C", "C", "C", "C", "C", "C", "C", "C", "C", "C", "C", "C", "C", "C", "C", "C", "C", "C", "C", "C", "C", "C", "C", "C", "C", "C", "C", "C", "C", "C", "C", "C", "C", "C", "C", "C", "N", "N", "N", "N", "N", "N", "N", "N", "Hf", "Hf", "Hf", "Hf", "Hf", "Hf", "Hf", "Hf", "Hf", "Hf", "Hf", "Hf", "Hf", "Hf", "Hf", "Hf", "Hf", "Hf", "Hf", "Hf", "Hf"], "cartesian_positions_angstrom": [[1.237, 2.309, -14.752], [1.358, 9.148, -15.089], [1.256, 5.344, -14.448], [3.433, 2.163, -12.606], [3.56, 5.479, -12.328], [0.907, 0.432, -12.486], [1.041, 7.279, -12.368], [3.435, 8.85, -11.739], [0.928, 3.728, -11.689], [5.018, 1.856, -11.243], [2.556, 0.691, -11.296], [2.497, 2.755, -10.606], [4.965, 5.184, -10.546], [2.474, 5.029, -10.543], [5.012, 9.844, -10.603], [2.463, 7.393, -10.568], [5.002, 7.552, -10.56], [2.5, 1.418, -10.0], [4.997, 1.11, -9.975], [0.014, 3.981, -9.721], [2.541, 8.604, -9.747], [2.552, 3.858, -9.706], [2.483, 6.234, -9.729], [5.002, 6.35, -9.729], [0.029, 8.731, -9.715], [3.755, 1.261, -9.049], [1.244, 1.256, -9.059], [3.812, 3.811, -8.869], [1.3, 8.773, -8.89], [1.257, 3.846, -8.846], [3.774, 8.736, -8.858], [1.244, 6.302, -8.827], [3.76, 6.289, -8.827], [3.784, 2.507, -8.069], [1.241, 2.518, -8.074], [1.272, 0.006, -8.081], [3.755, -0.006, -8.078], [3.782, 5.045, -7.95], [1.267, 7.548, -7.958], [1.26, 5.056, -7.939], [3.778, 7.533, -7.943], [2.512, 2.506, -7.169], [5.033, 0.006, -7.178], [5.033, 2.498, -7.161], [2.515, 0.012, -7.163], [5.036, 5.042, -7.072], [5.04, 7.544, -7.078], [2.52, 7.55, -7.076], [2.521, 5.049, -7.073], [0.0, 1.251, -6.263], [2.515, 1.259, -6.261], [2.516, 3.766, -6.238], [0.001, 8.823, -6.239], [-0.002, 3.763, -6.234], [2.515, 8.824, -6.232], [2.521, 6.299, -6.19], [0.005, 6.294, -6.189], [3.776, 1.257, -5.361], [3.778, 8.825, -5.345], [1.257, 1.256, -5.359], [1.258, 3.762, -5.344], [3.775, 3.765, -5.345], [1.257, 8.825, -5.342], [1.261, 6.293, -5.313], [3.779, 6.297, -5.316], [3.775, 2.514, -4.457], [1.26, 2.512, -4.456], [3.777, 0.004, -4.455], [1.258, 10.074, -4.454], [3.776, 5.031, -4.445], [1.259, 7.558, -4.444], [1.26, 5.028, -4.445], [3.777, 7.559, -4.444], [2.518, 7.553, -3.561], [2.518, 0.0, -3.561], [2.518, 2.518, -3.561], [2.518, 5.036, -3.561], [0.0, 7.553, -3.561], [0.0, 0.0, -3.561], [0.0, 2.518, -3.561], [5.036, 5.036, -3.561], [2.518, 8.812, -2.67], [2.518, 1.259, -2.67], [2.518, 3.777, -2.67], [2.518, 6.294, -2.67], [0.0, 8.812, -2.67], [0.0, 1.259, -2.67], [5.036, 3.777, -2.67], [5.036, 6.294, -2.67], [3.777, 6.294, -1.78], [3.777, 8.812, -1.78], [3.777, 1.259, -1.78], [3.777, 3.777, -1.78], [1.259, 6.294, -1.78], [1.259, 8.812, -1.78], [1.259, 1.259, -1.78], [1.259, 3.777, -1.78], [3.777, 7.553, -0.89], [3.777, 10.071, -0.89], [3.777, 2.518, -0.89], [3.777, 5.036, -0.89], [1.259, 7.553, -0.89], [1.259, 10.071, -0.89], [1.259, 2.518, -0.89], [1.259, 5.036, -0.89], [0.0, 5.036, 0.0], [0.0, 7.553, 0.0], [0.0, 0.0, 0.0], [0.0, 2.518, 0.0], [2.518, 5.036, 0.0], [2.518, 7.553, 0.0], [2.518, 0.0, 0.0], [2.518, 2.518, 0.0], [0.0, 6.294, 0.89], [0.0, 8.812, 0.89], [0.0, 1.259, 0.89], [5.036, 3.777, 0.89], [2.518, 6.294, 0.89], [2.518, 8.812, 0.89], [2.518, 1.259, 0.89], [2.518, 3.777, 0.89], [1.259, 3.777, 1.78], [1.259, 6.294, 1.78], [1.259, 8.812, 1.78], [1.259, 1.259, 1.78], [3.777, 3.777, 1.78], [3.777, 6.294, 1.78], [3.777, 8.812, 1.78], [3.777, 1.259, 1.78], [1.259, 5.036, 2.67], [1.259, 7.553, 2.67], [1.259, 0.0, 2.67], [1.259, 2.518, 2.67], [3.777, 5.036, 2.67], [3.777, 7.553, 2.67], [3.777, 0.0, 2.67], [3.777, 2.518, 2.67], [2.518, 2.518, 3.561], [2.518, 5.036, 3.561], [2.518, 7.553, 3.561], [2.518, 0.0, 3.561], [5.036, 2.518, 3.561], [5.036, 5.036, 3.561], [5.036, 7.553, 3.561], [0.0, 0.0, 3.561], [5.038, 1.258, 4.428], [2.52, 1.26, 4.429], [2.516, 8.801, 4.454], [-0.001, 8.801, 4.454], [5.034, 3.787, 4.453], [2.518, 3.788, 4.453], [2.518, 6.295, 4.467], [5.036, 6.295, 4.467], [1.263, 1.26, 5.303], [3.782, 1.257, 5.302], [3.774, 8.799, 5.344], [1.258, 3.791, 5.341], [1.257, 8.801, 5.349], [3.776, 3.788, 5.346], [3.776, 6.293, 5.37], [1.259, 6.298, 5.371], [3.778, 10.075, 6.187], [1.26, 2.514, 6.183], [1.263, 0.01, 6.19], [3.782, 2.507, 6.185], [3.773, 7.539, 6.272], [1.257, 7.545, 6.286], [1.258, 5.052, 6.271], [3.774, 5.046, 6.279], [5.036, 0.018, 7.057], [2.52, 2.498, 7.052], [2.526, 0.006, 7.07], [0.008, 2.51, 7.065], [5.013, 7.559, 7.187], [2.531, 7.547, 7.192], [0.01, 5.043, 7.183], [2.501, 5.032, 7.187], [5.017, 1.265, 7.94], [2.501, 1.252, 7.941], [5.033, 8.885, 7.972], [2.52, 3.704, 7.962], [2.559, 8.851, 8.001], [0.038, 3.74, 7.987], [5.014, 6.294, 8.159], [2.503, 6.297, 8.17], [1.289, 8.894, 8.827], [1.223, 1.204, 8.842], [3.742, 1.32, 8.842], [3.813, 3.693, 8.822], [3.8, 9.016, 8.861], [1.277, 3.572, 8.837], [1.22, 6.443, 9.086], [3.76, 6.138, 9.111], [1.226, 10.072, 9.673], [3.722, 0.158, 9.678], [1.235, 7.781, 9.712], [3.733, 2.523, 9.658], [1.192, 2.368, 9.663], [3.757, 4.8, 9.718], [3.816, 6.868, 10.405], [1.242, 5.7, 10.356], [2.19, 3.833, 10.803], [4.698, 8.782, 10.859], [2.304, 0.3, 11.474], [2.168, 7.128, 11.593], [4.823, 2.101, 11.447], [4.694, 5.399, 11.719], [2.664, 8.509, 14.176], [2.546, 2.24, 13.562], [2.526, 5.273, 13.87], [0.061, 6.721, 14.455], [0.089, 0.247, 13.812], [0.006, 3.576, 14.313], [2.43, 6.77, 16.699], [2.456, 0.552, 16.094], [2.489, 3.59, 16.345], [-0.105, 8.791, 16.492], [-0.03, 1.899, 16.859], [-0.058, 4.931, 17.101], [2.594, 8.84, 18.738], [2.54, 1.914, 18.887], [2.616, 5.254, 19.398]]}}], "notes_on_the_results": {"notes": ["the relaxation of cell 1 stopped before it had settled, so those values aren't a fully relaxed interface's"]}, "run_times": ["structure search with the learned potential PET-MAD, 2 runs (182 to 222 atoms): 1,132 to 1,524 s each on 16 vCPUs (AMD EPYC).", "r²SCAN relaxation in our DFT code (222 atoms): 1,351 s on 16 vCPUs (AMD EPYC).", "r²SCAN single point in our DFT code (222 atoms): 1,015 s on 16 vCPUs (AMD EPYC)."]}